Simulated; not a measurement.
{"formula": "Sr3Lu(BO3)3", "space_group": "R-3", "property": "refractive index and optical absorption", "method": {"name": "r²SCAN by independent particles, moved to HSE06's gap, without excitons, local fields, phonons or spin–orbit coupling", "program": "dft", "known_error": "In our tests on 54 crystals with direct gaps over 1.2 eV, it missed the refractive index measured below the gap by 3% on average, while Abbe numbers were about a quarter too high, and absorption near the edge was often only half the measured."}, "notes": ["r²SCAN puts lutetium's filled 4f level too high, so it may form the valence top here or mix into it, where a real crystal's doesn't.", "The onsets share the error of HSE06's gap. In our tests on 19 crystals other than halides to which it gave over 6 eV, HSE06 missed the measured gap, mostly an edge of absorption, by 0.65 eV on average, and was usually too narrow.", "The remaining notes are on the crystal's structure and ground state.", "The gap in r²SCAN is typically 20 to 30% too narrow, by our tests."], "values": {"refractive_index_at_long_wavelengths": 1.73, "electronic_permittivity": 2.98, "refractive_index_at_589_nm": 1.74, "refractive_index_at_589_nm_by_polarisation": {"across c": 1.74, "along c": 1.75}, "birefringence_at_long_wavelengths": 0.012, "birefringence_at_589_nm": 0.012, "abbe_number": 63, "onset_of_direct_absorption_at_1_per_μm_eV": 7.24, "onset_above_band_gap_eV": 0.67, "onset_of_direct_absorption_at_10_per_μm_eV": 7.68, "direct_absorption_at_589_nm_per_μm": 0, "efficiency_of_an_ideal_solar_cell_0.5_μm_thick_by_direct_absorption_percent": 0.0}, "structure": {"cell": {"a": 12.281, "c": 9.32}, "sites": [["Sr", "18f", 0.0411, 0.4675, 0.3112], ["Lu", "3a", 0, 0, 0], ["Lu", "3b", 0, 0, 0.5], ["B", "18f", 0.057, 0.1988, 0.2357], ["O", "18f", 0.0004, 0.7376, 0.8118], ["O", "18f", 0.0409, 0.8784, 0.1432], ["O", "18f", 0.0555, 0.1722, 0.3805]], "relaxed_in": "r²SCAN", "starting_structure": "a guess, made by putting other elements into another crystal's structure, and relaxing or resizing it with learned potentials"}, "ground_state": {"method": "r²SCAN", "program": "dft", "energy_above_hull_meV_per_atom": 0, "magnetic_order": "none"}, "notes_on_the_results": {"notes": ["Every transition is moved up by 1.12 eV, which makes the least direct gap 6.61 eV, as in HSE06. The band gap in HSE06 is 6.57 eV, and without phonons nothing is absorbed between the two.", "The transition across r²SCAN's least direct gap, at Γ, is weak: its Kane energy 2|p|²/m is 0.02 eV, as a mean over polarisations (0.02 across c and 0.00 along c). That is summed over the 2 transitions within about 0.03 eV of the lowest. The first transition at that point whose mean Kane energy is 1 eV or more lies 0.58 eV higher.", "Direct absorption that is under 1 per μm, but can still matter in a thick piece, begins at the least direct gap of 6.61 eV.", "Some polarisation reaches 1 per μm at 7.20 eV, and at 7.32 eV all of them do, a spread of 0.12 eV. By axis, it is first reached at 7.32 eV across c and 7.20 eV along c.", "Up to 14 eV, the mean ε₂, smoothed by 0.1 eV, has a peak of 3.9 at 9.6 eV."]}, "run_times": {"this_property": ["HSE06 single point with band energies (32 atoms, 3×3×3 k-mesh, bands at 4 k-points): 25 s on 16 vCPUs (AMD EPYC).", "r²SCAN single point with independent-particle optics (32 atoms, 54 k-points, 248 bands, k·p interpolation between the k-points): 2.9 min on 4 vCPUs (Intel Xeon).", "r²SCAN single point with independent-particle optics (32 atoms, 54 k-points, 1 k-point for the optics, 98 empty bands): 33 s on 16 vCPUs (Intel Xeon).", "Together these used 27 vCPU-minutes."]}}